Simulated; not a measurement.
{"formula": "TlPHS3", "space_group": "C2/m", "property": "relaxed structure and formation energy", "method": {"name": "r²SCAN", "program": "our DFT code", "known_error": "On compounds other than oxides and halides in our tests, it missed measured formation enthalpies by 0.06 eV per atom and volumes by 1.6% on average. Its competing phases and elements may have used any of our builds. Put on one zero, their energies agreed within 0.13 meV per atom in nine of ten, but about one magnetic run in fifty ended in another state."}, "notes": ["A learned potential took the relaxation's first steps, and DFT finished it. No distortion of lower symmetry was looked for, except any that an order of spins or orbitals brings, so the crystal may be unstable against one.", "The values with spin–orbit coupling rest on a further run, with no atom moved. All the others leave it out. In our tests on six compounds, our DFT code and VASP differed by 0.01 eV per atom on average in the coupling's effect on the formation energy.", "The hull is built from a list of measured and predicted phases of these elements, in the same method. Most of those were relaxed by a learned potential and then loosely by DFT, which in a few left the potential's cell as it was.", "Without spin–orbit coupling, which lowers free atoms of Tl, Pb, Bi and Po, the cohesive energy is too high.", "A label such as S1 counts that element's sites, in the structure's order.", "Our list of phases has no other structure of this formula, so none was compared.", "The gap in r²SCAN is typically 20 to 30% too narrow, by our tests."], "structure": {"cell": {"a": 12.066, "b": 7.003, "c": 6.613, "beta": 105.9}, "sites": [["Tl", "4i", 0.2075, 0, 0.7043], ["P", "4i", 0.4722, 0, 0.3224], ["H", "4g", 0, 0.2699, 0], ["S", "4i", 0.3016, 0, 0.2188], ["S", "8j", 0.0512, 0.2578, 0.2563]], "relaxed_in": "r²SCAN", "before_relaxation": {"source": "a calculated one from the Alexandria database", "space_group": "C2/m", "cell": {"a": 12.184, "b": 7.076, "c": 6.691, "beta": 106.33}, "sites": [["Tl", "4i", 0.2122, 0, 0.709], ["P", "4i", 0.4707, 0, 0.3227], ["H", "4g", 0, 0.2739, 0], ["S", "4i", 0.3003, 0, 0.2217], ["S", "8j", 0.0485, 0.2593, 0.2554]]}}, "values": {"formation_energy_eV_per_atom": -0.354, "energy_above_hull_meV_per_atom": 9, "cohesive_energy_eV_per_atom": 3.13, "band_gap_eV": 2.45, "gap_is_direct": false, "least_direct_gap_eV": 2.54, "density_g_per_cm3": 4.11, "volume_Å3_per_atom": 22.39, "magnetic_order": "none", "formation_energy_with_spin_orbit_eV_per_atom": -0.325, "band_gap_with_spin_orbit_eV": 2.44, "least_direct_gap_with_spin_orbit_eV": 2.53, "dimensions_of_bonding": 3, "is_polar": false, "nearest_neighbours_Å": {"H–S": 1.64, "P–S": 1.98, "Tl–S": 3.28}, "neighbours": {"Tl": "10 S at 3.28 to 3.69 Å", "P": "3 S (1 at 1.98 and 2 at 2.05 Å) and 1 P at 2.26 Å", "H": "2 S at 1.64 Å (174° apart)", "S1": "1 P at 1.98 Å and 4 Tl (1 at 3.28, 2 at 3.54 and 1 at 3.69 Å)", "S2": "1 H at 1.64 Å, 1 P at 2.05 Å and 3 Tl (1 at 3.32, 1 at 3.54 and 1 at 3.68 Å)"}, "shortest_distances_of_other_pairs_Å": {"Tl–P": 3.92}, "lowest_mixture_of_other_formulas": [{"formula": "Tl2P2S6", "space_group": "Immm", "share_of_atoms": 0.595, "formation_energy_eV_per_atom": -0.421, "structure_is_from": "the Materials Project"}, {"formula": "H2S", "space_group": "Pbcm", "share_of_atoms": 0.143, "formation_energy_eV_per_atom": -0.171, "structure_is_from": "the Materials Project"}, {"formula": "Tl4P2S6", "space_group": "P2_1/c", "share_of_atoms": 0.143, "formation_energy_eV_per_atom": -0.51, "structure_is_by_analogy": true}, {"formula": "PH3S", "space_group": "R3m", "share_of_atoms": 0.119, "formation_energy_eV_per_atom": -0.127, "structure_is_from": "our own calculations"}], "energy_above_that_mixture_meV_per_atom": 9}, "notes_on_the_results": {"notes": ["Through its 10 S, Tl shares faces with 3 Tl, edges with 2 Tl and 3 P, and corners with 8 Tl and 4 P. Through its 3 S, P shares edges with 3 Tl, and corners with 4 Tl.", "The formation energy is relative to hcp Tl, black P (measured enthalpies usually start from red P or else from white P, which lies higher), H₂ molecules and orthorhombic S₈.", "The relaxed crystal is itself among the listed phases, one from Alexandria.", "No moments survive from a start with parallel spins.", "The band gap is indirect, from the zone-boundary point k = (0, 0, 0.5) to Γ. The least direct gap lies at Γ. Here k is in the reciprocal axes of the conventional cell."]}, "run_times": {"relaxation_and_ground_state": ["The learned potential PET-MAD, first guess at the structure, which DFT may not use (12 atoms): 11 s on 4 vCPUs (AMD EPYC).", "Our DFT code, r²SCAN single point, 2 runs (12 atoms): 3 s (24 k-points) and 10 s (48 k-points, spin-polarised) on 4 vCPUs (AMD EPYC).", "Our DFT code, r²SCAN relaxation, 2 runs (12 atoms): 4 s (144 k-points, 2 steps) and 14 s (48 k-points, 10 steps) on 16 vCPUs.", "Our DFT code, r²SCAN single point with band energies (12 atoms, 48 k-points, bands at 83 k-points): 8 s on 16 vCPUs (Intel Xeon).", "Our DFT code, r²SCAN single point with band energies (12 atoms, 48 k-points, bands at 33 k-points): 11 s on 4 vCPUs (AMD EPYC).", "Our DFT code, r²SCAN+SOC single point with band energies (12 atoms, 24 k-points, bands at 12 k-points): 6 s on 16 vCPUs (Intel Xeon).", "Together these used 11 vCPU-minutes."]}}